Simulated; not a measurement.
{"formula": "GaAlN2", "space_group": "I-42d", "property": "point defect", "of": {"defect": "N on Al's site"}, "method": {"name": "HSE06 supercell at one k-point, with the atoms held where r²SCAN left them after a search in PBEsol, and corrected for its size", "program": "VASP 6.6.1, with our DFT code for the band gap and the permittivities, and pydefect 0.10.1 for the correction", "known_error": "This sort of defect wasn't checked systematically, but donors' levels deeper than 0.1 eV were 0.3 eV from measured ones on average, and anion vacancies' 0.5 eV."}, "notes": ["Only the nearest neighbours are listed, so longer bonds may be left out.", "The remaining notes are on the crystal's structure and ground state.", "The gap in r²SCAN is typically 20 to 30% too narrow, by our tests."], "caution": "Some of these results are doubtful; see the notes after them.", "values": {"host_band_gap_eV": 4.23, "stable_charges": [2, 1, 0, -1, -2], "transition_levels": [{"charges": "+2/+1", "above_valence_band_eV": 1.26, "below_conduction_band_eV": 2.97}, {"charges": "+1/0", "above_valence_band_eV": 2.31, "below_conduction_band_eV": 1.92}, {"charges": "0/-1", "above_valence_band_eV": 2.71, "below_conduction_band_eV": 1.52}, {"charges": "-1/-2", "above_valence_band_eV": 4.07, "below_conduction_band_eV": 0.16}]}, "structure": {"cell": {"a": 4.432, "c": 8.871}, "sites": [["Ga", "4a", 0, 0, 0], ["Al", "4b", 0, 0, 0.5], ["N", "8d", 0.2626, 0.25, 0.125]], "relaxed_in": "r²SCAN", "starting_structure": "a calculated one from the Alexandria database"}, "ground_state": {"method": "r²SCAN", "program": "our DFT code", "energy_above_hull_meV_per_atom": 14, "magnetic_order": "none"}, "notes_on_the_results": {"notes": ["Charges from +2 to −2 were calculated, in a supercell of 80 atoms whose images lie 9.9 Å apart. There, at one mean-value k-point, away from Γ, VASP relaxed 14 defect structures with PBEsol, and then, with r²SCAN, the best at each charge that the defect held. A relaxation stops, often at its first step in the second functional, once it is predicted to gain under 4 meV more in the first or 8 meV in the second, and that gain is counted. One that runs out of steps may have up to 50 meV left. The size correction (after Kumagai and Oba) uses a static permittivity of 8.9.", "VASP then ran HSE06 on five of the defect's structures and on the perfect cell, with the atoms held. Those are the states that were stable in r²SCAN or might become so, and the hybrid hasn't tested any other charge. The valence-band top is the perfect cell's highest level, moved by r²SCAN's step from its k-point to the true top, and the gap of 4.2 eV is HSE06's by our DFT code.", "As the Fermi level rises through the gap, the defect's charge goes from +2 to +1, then 0, then −1, then −2. (+2/+1) lies 1.26 eV above the valence-band top and 2.97 eV below the conduction-band bottom. (+1/0) lies 2.31 eV above the valence-band top and 1.92 eV below the conduction-band bottom. (0/−1) lies 2.71 eV above the valence-band top and 1.52 eV below the conduction-band bottom. (−1/−2) lies 4.07 eV above the valence-band top and 0.16 eV below the conduction-band bottom.", "Counting from the valence-band top, the study from r²SCAN's energies, in the same gap, has (+2/+1) at 1.18 eV; (+1/0) at 2.41 eV; (0/−1) at 2.62 eV; (−1/−2) at 4.15 eV.", "At a charge of +2, it has 4 N at 1.55 to 1.57 Å, where Al had 4 N at 1.89 Å. At a charge of +1, with one unpaired electron and 82% of the atoms' spin on two N, it has 3 N at 1.50 Å, where Al had 4 N at 1.89 Å (of which 1 N is now 2.37 Å away), and lies 0.3 Å off the site. At a charge of 0, it has 3 N at 1.54 Å, where Al had 4 N at 1.89 Å (of which 1 N is now 2.95 Å away), and lies 0.9 Å off the site. At a charge of −1, with one unpaired electron and 65% of the atoms' spin on one N, it has 2 N at 1.48 Å, where Al had 4 N at 1.89 Å (of which 2 N are now 2.41 to 3.02 Å away), and lies 1.0 Å off the site. At a charge of −2, it has 2 N at 1.52 Å, where Al had 4 N at 1.89 Å (of which 2 N are now 2.58 to 3.08 Å away), and lies 1.1 Å off the site.", "That near the conduction-band bottom, and at so high a charge, (−1/−2) may not lie in the gap at all, given the error of the correction for the cell's size.", "HSE06 often makes so wide a gap too narrow, by a few tenths of an eV or, in the widest, by over 2 eV, so levels may lie further from one edge or both than is given, and one just inside the true gap may be missed.", "The remaining notes are on the crystal's structure and ground state.", "Another structure of this formula, one from the Materials Project in space group P3m1, lies 6 meV per atom below the crystal."]}, "run_times": {"this_property": ["Our DFT code, r²SCAN single point (8 atoms, 5×5×5 k-mesh): 5 s on 4 vCPUs (AMD EPYC).", "Our DFT code, HSE06 single point with band energies (8 atoms, 75 k-points, bands at 1 k-point): 14 s on 16 vCPUs (AMD EPYC).", "Our DFT code, r²SCAN single point with band energies (8 atoms, 245 k-points, bands at 4 k-points): 5 s on 4 vCPUs (AMD EPYC).", "Our DFT code, r²SCAN DFPT Γ-point phonons, permittivity and Born charges with their ground state (8 atoms, 5×5×5 k-mesh, further k-points of its own for the field's response): 22 s on 4 vCPUs (AMD EPYC).", "pydefect, finite-size charge corrections, 19 runs: 2 to 3 s each on 4 vCPUs, summing to 41 s.", "Its runs, timed or not, include those on the perfect crystal, and the semilocal search for the defect's structures."]}}